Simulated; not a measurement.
{"formula": "CuNi(CN)4", "space_group": "Cmcm", "property": "band gap", "method": {"name": "HSE06, without phonons or spin–orbit coupling", "program": "dft", "known_error": "In our tests on 44 magnetic insulators of 3d metals, HSE06 missed the measured gap, mostly an edge of absorption, by 0.7 eV on average, and was usually too wide."}, "notes": ["Whether the gap is direct is judged in the zone of the magnetic cell, which is twice as large as the crystal's primitive cell and folds its bands.", "Excitations within a partly filled d shell can absorb light far below this gap.", "The remaining notes are on the crystal's structure and ground state.", "r²SCAN+rVV10 can choose the wrong magnetic order, or give one to a crystal that really has none."], "values": {"band_gap_eV": 3.83, "gap_type": "indirect", "least_direct_gap_eV": 3.86, "sizes_of_the_largest_moments_within_atomic_spheres_μB": {"Cu": 0.76}}, "measured": ["Measured: band gap 2.7 eV (powder, diffuse reflectance edge)."], "structure": {"cell": {"a": 9.813, "b": 9.863, "c": 5.981}, "sites": [["Cu", "4c", 0, 0.1126, 0.25], ["Ni", "4c", 0, 0.612, 0.25], ["C", "4c", 0, 0.4266, 0.25], ["C", "4c", 0, 0.7977, 0.25], ["C", "8g", 0.1867, 0.6124, 0.25], ["N", "4c", 0, 0.3091, 0.25], ["N", "4c", 0, 0.9154, 0.25], ["N", "8g", 0.1954, 0.1127, 0.25]], "relaxed_in": "r²SCAN+rVV10", "starting_structure": "a calculated one from the Materials Cloud three-dimensional crystals database, as copied in the data set Massive Atomic Diversity"}, "ground_state": {"method": "r²SCAN+rVV10", "program": "dft", "energy_above_hull_meV_per_atom": 406, "band_gap_eV": 1.2, "magnetic_order": "antiferromagnetic"}, "run_times": {"this_property": ["HSE06 single point with band energies (40 atoms, 18 k-points, bands at 8 k-points, spin-polarised): 1.8 min on 32 vCPUs (AMD EPYC)."]}}